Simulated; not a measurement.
{"material": "amorphous SiO₂/largely crystalline HfO₂ with an oxide layer of 75% Mo and 25% Ge", "family": "dipole layers between amorphous silica and largely crystalline hafnia", "design": {"dopant": "Ge", "codopant": "Mo", "share": 75}, "added_cations_1e14_per_cm2": {"Ge": 1.81, "Mo": 5.44}, "method": "Learned potentials made this structure. NEP89 quenched the two films, and PET-MAD relaxed them, and then, with every mass set to 25 u, melted the middle of the stack at 5000 K, held it at 3200 K for 4.5 ps, cooled it to 1400 K in 9 ps and then to 100 K, and relaxed it. r²SCAN at 500 eV (PAW, Γ point, dipole correction) then relaxed it for up to 12 steps, towards 0.12 eV/Å. Atoms tagged 0 stayed where the potentials put them, and those tagged 2 moved as one body. The undoped stacks' and crystalline oxides' values were calculated beforehand in the DFT code, with the same PAW files. A threshold shift is the vacuum step of a blank, which is the same stack with a layer of HfO₂, less this stack's.", "check_against_measurements": "This method missed its check: for six elements, differences between mean shifts were 0.32 V off, where 0.25 was allowed and predicting no change gives 0.44. That supports a large change's direction, and not its size. The other quantities are unchecked. No measured shift was compared for Ge. No measured shift was compared for Mo.", "limits": "There is no silicon channel, gate metal or fixed charge, and the layer was put at the interface by hand. The potentials have no explicit long-range electrostatics. PET-MAD's energies favour large dipoles more than r²SCAN's do, so it probably exaggerates differences between layers. The slab's free faces can set its gap. The melt's height is fixed by an assumed volume for each oxide, which the added thickness mostly repeats.", "note": "This is one small glass. Its step scatters from glass to glass by 0.6 to 1.2 V, depending on the layer, so only the mean of many is a prediction. A state's shares are as the DFT code divides it among the atoms, and another division would give other shares.", "zero_of_the_shifts": "The blank only adds HfO₂ to HfO₂, which should shift nothing, yet its vacuum step lies 0.26 ± 0.05 V from that of the stack with no layer, for an unknown cause. So the zero of these shifts is unsure by about that much, and those from the blank were mostly more negative than the measured ones. This layer's mean shift is negative from the blank and positive from the stack with no layer, so the calculation doesn't show which way it moves a threshold.", "threshold_shift_of_all_cells_V": {"mean": -0.179, "standard_error": 0.084, "cells": 123, "mean_from_the_stack_with_no_layer": 0.086}, "r2SCAN": {"vacuum_step_hafnia_less_silica_eV": -1.155, "slab_gap_eV": 2.401, "highest_filled_state_shares": {"O": 0.95, "Si": 0.0, "Hf": 0.05, "Mo": 0.0, "Ge": 0.0}, "lowest_empty_state_shares": {"O": 0.37, "Si": 0.01, "Hf": 0.02, "Mo": 0.59, "Ge": 0.01}, "threshold_shift_V": -0.636, "largest_force_left_eV_per_angstrom": 0.089, "dopants": {"Ge": {"effective_coordination_number": 4.96, "oxygen_bond_angstrom": 1.825, "share_of_its_oxygens_on_Si": 0.22, "share_of_its_oxygens_on_Hf": 0.33}, "Mo": {"effective_coordination_number": 4.04, "oxygen_bond_angstrom": 1.795, "share_of_its_oxygens_on_Si": 0.16, "share_of_its_oxygens_on_Hf": 0.48}}, "Si_O_Si_bridges": 45, "oxygens_on_one_Si": 6, "O_O_bonds": 0}, "structure_from_the_learned_potentials": {"cell_angstrom": [10.5, 10.5, 31.0], "elements": "O O Si O Si O Si O O O O Si O Si O O Si O O O O O O Si O O O O Si O O O Si Si Si O O Si O O Si O Si O O Si Si O O Si O Si Si O Si Si O O O O O O O O O O O Si O O Si Si Hf O O Hf O Hf Hf O O O O O O Hf O Hf O O O O O Hf Hf O Hf Hf O O Hf Hf O O Hf Hf Hf O O Hf O Hf O O O O O O Hf Hf O O O Hf O Hf O O O O O O O O O O O O Hf O O O Hf Hf O Mo O O O Mo Ge O O O O O Mo Mo O O O O O Mo O O Ge Mo O O O O O O", "tags": "111000110001001010101111110011110111101001001100010100001011100110110101222222112212222211212222122111211211212111222212121211211121111121121121111111111111111111111111111111", "positions_angstrom": [[6.256, 2.501, 10.398], [7.358, 6.387, 17.162], [1.011, 5.296, 11.328], [10.055, 2.446, 9.29], [4.059, 4.326, 6.34], [10.076, 6.903, 8.132], [2.579, 7.298, 12.772], [8.953, 0.408, 10.52], [9.13, 8.247, 6.253], [6.52, 6.773, 8.095], [8.006, 0.011, 6.185], [4.336, 8.749, 10.916], [5.602, 4.932, 6.274], [1.937, 6.441, 6.032], [0.71, 3.683, 11.367], [5.473, 0.71, 6.922], [5.164, 2.378, 11.62], [7.048, 4.171, 8.327], [6.368, 1.11, 19.572], [9.766, 10.467, 8.038], [0.635, 7.946, 10.001], [5.55, 8.035, 10.157], [3.646, 9.926, 10.039], [3.06, 0.925, 9.799], [4.721, 4.529, 9.935], [10.061, 6.047, 11.166], [3.003, 5.303, 5.494], [2.064, 6.485, 7.657], [9.328, 10.277, 11.961], [3.829, 1.937, 10.83], [2.139, 3.272, 9.314], [9.559, 2.045, 15.134], [3.913, 1.186, 6.766], [9.656, 7.571, 10.68], [6.324, 4.042, 9.828], [4.901, 9.339, 12.305], [1.75, 5.907, 12.651], [9.46, 9.825, 6.548], [7.157, 4.8, 11.028], [7.665, 1.368, 8.38], [1.809, 9.397, 6.289], [8.224, 7.668, 9.881], [6.841, 5.403, 7.271], [6.835, 9.361, 8.298], [9.39, 8.648, 11.874], [0.927, 2.614, 10.135], [6.793, 7.977, 9.154], [0.389, 10.054, 5.764], [3.007, 0.001, 6.057], [4.418, 0.058, 13.234], [3.948, 2.685, 6.048], [3.175, 4.51, 9.36], [1.074, 7.456, 8.492], [0.328, 6.162, 5.727], [9.141, 1.09, 9.054], [9.542, 6.713, 6.605], [9.836, 4.474, 17.962], [3.537, 4.511, 7.82], [2.813, 0.332, 13.136], [6.97, 1.295, 15.414], [3.3, 4.434, 15.34], [3.166, 1.264, 8.212], [1.465, 8.93, 7.852], [5.065, 3.764, 21.129], [3.266, 7.626, 11.342], [2.218, 7.992, 5.527], [0.319, 0.244, 12.388], [6.875, 4.296, 12.588], [8.254, 5.712, 6.492], [1.512, 1.093, 10.279], [6.946, 0.243, 7.428], [1.388, 10.086, 13.377], [9.775, 8.752, 25.069], [2.772, 2.255, 23.5], [8.021, 4.659, 25.496], [8.024, 0.844, 23.98], [9.77, 2.257, 23.497], [4.523, 0.844, 23.984], [2.384, 8.148, 17.955], [7.959, 1.093, 21.868], [2.772, 7.502, 23.484], [1.024, 9.896, 25.501], [1.801, 6.56, 16.69], [8.027, 9.901, 25.501], [9.774, 4.975, 23.681], [6.274, 8.753, 25.073], [6.272, 10.229, 23.691], [1.025, 6.09, 23.964], [5.353, 1.277, 12.785], [7.997, 6.206, 21.923], [4.52, 9.9, 25.506], [2.915, 9.127, 20.835], [9.779, 7.503, 23.481], [2.774, 3.508, 25.082], [6.273, 3.511, 25.077], [8.021, 2.215, 25.453], [4.262, 10.378, 20.158], [9.772, 3.509, 25.079], [9.775, 10.229, 23.685], [8.384, 4.457, 15.677], [7.134, 0.945, 17.395], [7.973, 4.914, 18.879], [4.525, 2.213, 25.457], [7.864, 3.538, 20.474], [6.392, 7.366, 21.426], [1.024, 0.844, 23.979], [9.48, 2.596, 21.268], [9.982, 8.92, 20.186], [1.023, 7.454, 25.439], [9.619, 7.379, 21.326], [1.024, 4.653, 25.497], [0.794, 5.088, 19.41], [4.098, 7.513, 18.703], [5.654, 8.891, 20.199], [6.274, 4.976, 23.676], [8.026, 7.46, 25.435], [6.269, 2.255, 23.496], [2.775, 4.973, 23.683], [2.757, 7.168, 21.139], [8.024, 6.093, 23.962], [3.146, 8.791, 16.099], [4.525, 4.657, 25.497], [7.93, 8.724, 21.589], [2.773, 8.751, 25.071], [4.554, 6.555, 21.816], [6.078, 7.919, 18.321], [1.019, 2.21, 25.454], [6.742, 6.42, 19.618], [1.492, 7.051, 19.385], [9.432, 5.991, 19.784], [6.275, 7.506, 23.483], [8.064, 2.726, 17.629], [9.225, 6.969, 15.03], [2.822, 5.089, 20.275], [5.162, 4.184, 18.482], [2.187, 4.125, 18.038], [4.527, 7.459, 25.435], [3.581, 2.05, 19.627], [6.282, 2.138, 21.288], [2.773, 10.227, 23.688], [0.957, 6.498, 21.829], [4.756, 0.882, 21.811], [4.524, 6.092, 23.962], [8.426, 10.115, 20.205], [7.091, 5.517, 13.621], [0.138, 0.367, 16.499], [0.448, 3.747, 20.772], [0.706, 10.246, 14.851], [8.952, 0.005, 16.708], [3.995, 3.778, 19.687], [9.543, 3.263, 16.558], [5.109, 1.268, 17.107], [0.884, 9.664, 17.549], [5.317, 3.756, 12.494], [0.524, 4.104, 15.637], [5.545, 9.085, 16.77], [4.804, 7.852, 15.334], [2.003, 4.796, 16.349], [0.267, 1.961, 17.3], [1.582, 8.498, 13.174], [4.73, 6.541, 16.398], [3.399, 10.089, 18.269], [3.761, 7.236, 13.902], [3.888, 0.13, 16.517], [7.798, 3.038, 13.066], [4.706, 10.128, 14.754], [8.094, 1.69, 14.168], [7.818, 6.119, 15.299], [8.317, 0.29, 13.118], [9.71, 1.175, 20.024], [2.56, 1.105, 16.087], [6.503, 7.643, 14.814], [2.151, 5.557, 10.131], [7.49, 9.539, 18.487]]}, "structure_after_r2SCAN": {"cell_angstrom": [10.5, 10.5, 31.0], "elements": "O O Si O Si O Si O O O O Si O Si O O Si O O O O O O Si O O O O Si O O O Si Si Si O O Si O O Si O Si O O Si Si O O Si O Si Si O Si Si O O O O O O O O O O O Si O O Si Si Hf O O Hf O Hf Hf O O O O O O Hf O Hf O O O O O Hf Hf O Hf Hf O O Hf Hf O O Hf Hf Hf O O Hf O Hf O O O O O O Hf Hf O O O Hf O Hf O O O O O O O O O O O O Hf O O O Hf Hf O Mo O O O Mo Ge O O O O O Mo Mo O O O O O Mo O O Ge Mo O O O O O O", "tags": "111000110001001010101111110011110111101001001100010100001011100110110101222222112212222211212222122111211211212111222212121211211121111121121121111111111111111111111111111111", "positions_angstrom": [[6.238, 2.455, 10.376], [7.399, 6.229, 17.142], [1.012, 5.267, 11.318], [10.055, 2.446, 9.29], [4.059, 4.326, 6.34], [10.076, 6.903, 8.132], [2.614, 7.243, 12.742], [8.965, 0.394, 10.515], [9.13, 8.247, 6.253], [6.52, 6.773, 8.095], [8.006, 0.011, 6.185], [4.322, 8.719, 10.899], [5.602, 4.932, 6.274], [1.937, 6.441, 6.032], [0.717, 3.655, 11.369], [5.473, 0.71, 6.922], [5.166, 2.315, 11.616], [7.048, 4.171, 8.327], [6.35, 0.836, 19.568], [9.766, 10.467, 8.038], [0.641, 7.935, 10.001], [5.559, 8.034, 10.158], [3.624, 9.888, 10.018], [3.054, 0.896, 9.794], [4.727, 4.508, 9.934], [10.064, 6.018, 11.14], [3.003, 5.303, 5.494], [2.064, 6.485, 7.657], [9.34, 10.234, 11.947], [3.823, 1.89, 10.838], [2.145, 3.253, 9.311], [9.558, 1.9, 15.123], [3.913, 1.186, 6.766], [9.66, 7.543, 10.663], [6.323, 4.005, 9.825], [4.862, 9.301, 12.296], [1.757, 5.869, 12.638], [9.46, 9.825, 6.548], [7.178, 4.72, 11.036], [7.665, 1.368, 8.38], [1.809, 9.397, 6.289], [8.225, 7.656, 9.868], [6.841, 5.403, 7.271], [6.835, 9.361, 8.298], [9.4, 8.611, 11.859], [0.931, 2.6, 10.13], [6.793, 7.977, 9.154], [0.389, 10.054, 5.764], [3.007, 0.001, 6.057], [4.416, 0.012, 13.251], [3.948, 2.685, 6.048], [3.18, 4.492, 9.359], [1.074, 7.456, 8.492], [0.328, 6.162, 5.727], [9.141, 1.09, 9.054], [9.542, 6.713, 6.605], [9.856, 4.267, 17.958], [3.537, 4.511, 7.82], [2.818, 0.319, 13.153], [6.981, 1.143, 15.423], [3.353, 4.18, 15.359], [3.166, 1.264, 8.212], [1.465, 8.93, 7.852], [5.03, 3.47, 21.145], [3.275, 7.568, 11.297], [2.218, 7.992, 5.527], [0.329, 0.201, 12.383], [6.892, 4.196, 12.586], [8.254, 5.712, 6.492], [1.506, 1.076, 10.268], [6.946, 0.243, 7.428], [1.408, 10.038, 13.358], [9.744, 8.434, 25.053], [2.741, 1.937, 23.484], [7.99, 4.341, 25.48], [7.993, 0.526, 23.964], [9.739, 1.939, 23.481], [4.492, 0.526, 23.968], [2.42, 7.886, 17.923], [7.946, 0.8, 21.847], [2.741, 7.184, 23.468], [0.992, 9.578, 25.485], [1.873, 6.344, 16.624], [7.996, 9.583, 25.485], [9.743, 4.657, 23.665], [6.243, 8.435, 25.057], [6.241, 9.911, 23.675], [0.994, 5.772, 23.948], [5.366, 1.218, 12.784], [7.954, 5.906, 21.912], [4.489, 9.582, 25.49], [2.972, 8.819, 20.812], [9.748, 7.185, 23.465], [2.743, 3.19, 25.066], [6.242, 3.193, 25.061], [7.99, 1.897, 25.437], [4.283, 10.103, 20.126], [9.741, 3.191, 25.063], [9.744, 9.911, 23.669], [8.406, 4.277, 15.682], [7.164, 0.73, 17.388], [7.974, 4.633, 18.888], [4.494, 1.895, 25.441], [7.859, 3.26, 20.469], [6.368, 7.076, 21.395], [0.992, 0.526, 23.963], [9.476, 2.306, 21.259], [10.014, 8.655, 20.256], [0.992, 7.136, 25.423], [9.589, 7.086, 21.333], [0.993, 4.335, 25.481], [0.801, 4.831, 19.439], [4.15, 7.241, 18.589], [5.67, 8.616, 20.144], [6.242, 4.658, 23.66], [7.995, 7.142, 25.419], [6.238, 1.937, 23.48], [2.744, 4.655, 23.667], [2.74, 6.878, 21.147], [7.993, 5.775, 23.946], [3.217, 8.591, 16.081], [4.494, 4.339, 25.481], [7.905, 8.428, 21.572], [2.742, 8.433, 25.055], [4.536, 6.268, 21.8], [6.128, 7.676, 18.278], [0.988, 1.892, 25.438], [6.748, 6.152, 19.587], [1.529, 6.786, 19.355], [9.428, 5.712, 19.8], [6.244, 7.188, 23.467], [8.083, 2.527, 17.637], [9.306, 6.765, 15.042], [2.828, 4.82, 20.285], [5.239, 3.916, 18.525], [2.215, 3.908, 18.04], [4.496, 7.141, 25.419], [3.579, 1.793, 19.597], [6.268, 1.861, 21.279], [2.742, 9.909, 23.672], [0.928, 6.172, 21.792], [4.74, 0.599, 21.789], [4.493, 5.774, 23.946], [8.446, 9.83, 20.214], [7.127, 5.394, 13.639], [0.17, 0.171, 16.503], [0.443, 3.445, 20.754], [0.737, 10.143, 14.837], [8.977, -0.195, 16.656], [4.006, 3.514, 19.672], [9.575, 3.076, 16.556], [5.143, 1.029, 17.136], [0.906, 9.433, 17.518], [5.327, 3.69, 12.489], [0.555, 3.898, 15.636], [5.594, 8.874, 16.744], [4.887, 7.678, 15.295], [2.046, 4.568, 16.344], [0.264, 1.765, 17.311], [1.638, 8.46, 13.136], [4.819, 6.302, 16.266], [3.402, 9.829, 18.262], [3.815, 7.139, 13.843], [3.894, -0.072, 16.53], [7.797, 2.93, 13.069], [4.708, 10.049, 14.759], [8.088, 1.577, 14.173], [7.877, 5.95, 15.305], [8.314, 0.208, 13.099], [9.709, 0.903, 20.008], [2.568, 0.93, 16.158], [6.589, 7.539, 14.783], [2.147, 5.53, 10.122], [7.558, 9.306, 18.468]]}, "run_times": ["melt and quench of 2 cells with the learned potential PET-MAD, 64 runs (174 atoms): 3,781 to 7,024 s each on 4 vCPUs (AMD EPYC, Intel Xeon).", "r²SCAN relaxation, 128 runs (174 atoms): 132 to 1,080 s each on 16 vCPUs (AMD EPYC, Intel Xeon).", "HSE06 single point, 3 runs (174 atoms): 662 to 1,084 s each on 16 vCPUs (AMD EPYC, Intel Xeon)."]}